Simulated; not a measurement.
{"series": "XPS lines: Interstitial O at the interface, for monoclinic ZrO₂ between electrodes, by the electrode", "what_changes": "the electrode. The atom with the hole differs too, as each member says", "about": "These values are gathered from the members' own records, and the series may have further members that aren't given here. A pair of members is compared in the methods that have both. The methods disagree on it if two put it in opposite orders, each by more than any stated margin, and it's otherwise too close to tell if one is within that margin. Signs are counted likewise. A percentage is null where the mean size is within the margin. Agreement between methods doesn't show that they're right.", "quantities": [{"quantity": "the change that the defect makes in an atom's N 1s binding energy, in eV", "methods_and_checks": ["XPS binding energies by ΔSCF in VASP 6.6.1, with plane waves to 420 eV and PAW potentials, in the meta-GGA r²SCAN, the meta-GGA LAK and the GGA PBEsol, each self-consistent. A binding energy is the total energy with one core electron taken from one atom, less the ground state's, with the atoms held. The valence electrons relax about the hole. The hole is spherical and has no spin, and the other core electrons are frozen, so there are no multiplets, spin–orbit splittings, satellites or widths. The structures were relaxed beforehand in our DFT code's r²SCAN. The runs have the one k-point (¼, ¼, 0), 0.2 eV of Gaussian smearing and no spin. The electron goes to the Fermi level, so the cell stays neutral. The hole's periodic images are removed by this study's own model of a Gaussian charge between grounded plates, with the oxide's calculated optical permittivity. The metal's electrons screen the hole, partly on its own atom, whose gain is counted in the bands within about 1 eV of the Fermi level. Holes are made only in the metal and within about 5.5 Å of it, since in so small a cell a further one and its images can pull the oxide's conduction band down to the Fermi level. The defect has the lowest form that a search found near its site, from starts that were built by rule or proposed by learned potentials. It's named as it was built, and its bonds show what it became. Only a few of the added and near atoms have a hole. Most near ones were picked for a bond to an added atom or for the largest change of their potential in our DFT code, so they aren't typical. The Fermi level sets its charge. Its own images are removed by that model too, with the static permittivity and a charge that is fitted to the far atoms' levels. Each binding energy is calculated as a difference from the same line in a gas, and put on an absolute scale by the measured N 1s at 405.56 eV in NH₃ (as given in Huang, J. Chem. Theory Comput., 20, 7990, 2024). A shift uses no measured value. Against measurements, this study's HSE06 values (r²SCAN's at metals) were off on average by 0.32 eV (28.4%) in 55 shifts of atoms at interfaces or defects (with the right sign in 50 of the 51 of 0.3 eV or more), 0.33 eV (12.1%) in 16 shifts between layers (with the right sign in 16 of the 16 of 0.3 eV or more) and 0.42 eV (42% of a typical shift of 1 eV) in 38 lines counted from another element's or from a metal's Fermi level. Our marks are 25% with nine right signs in ten for each of the first two groups, and 0.5 eV for the third. By those, the first misses. Without GeO₂'s values, whose miss led us to change Ge's PAW file, the first group was 0.29 eV (26.6%) off, and the first misses. 49 more measured values have no calculated one. A measured peak's assignment to a bonding is itself often inferred, and some were measured on another shell, as Ga's and Ge's 3d. As a test of the frozen core, HSE06's shifts between gas molecules were set against all-electron ΔSCF in PySCF: N 1s was, on average over 5 shifts, 0.07 eV (2%) off. Each value is one atom's, in one small model, and atoms of one bonding differ by a few tenths of an eV in a glass. The core is frozen but for the hole."], "members": [{"member": "TiN(001) with 5.5 more O per nm², on the oxide's (010) face: interstitial O, 1.8 Å into the monoclinic ZrO₂(010) from the electrode's outer plane at interface 2: N12, 3.1 Å from the defect's centre, with bonds to five Ti", "note": "With the defect, the added O301 has taken the site of O285, which has moved by 2.2 Å; 6 bonds beyond the defect's own atoms have formed or broken, so the changes include a rearrangement of the stack.", "r²SCAN": -0.17, "LAK": -0.17, "PBEsol": -0.17}, {"member": "TiN(001) with 5.5 more O per nm², on the oxide's (010) face: interstitial O, 2.5 Å into the monoclinic ZrO₂(010) from the electrode's outer plane at interface 1: N117, 3.6 Å from the defect's centre, with bonds to four Ti", "note": "With the defect, Ti115 lies 1.4 Å from its own site in the clean stack; 10 bonds beyond the defect's own atoms have formed or broken, so the changes include a rearrangement of the stack.", "r²SCAN": -0.49, "LAK": -0.51, "PBEsol": -0.49}], "agreement": {"margin": 0.1, "all methods": {"on_each_member's_sign": {"agree": 2, "disagree": 0}, "on_each_pair's_order": {"agree": 1, "disagree": 0}}, "LAK against r²SCAN": {"on_each_member's_sign": {"agree": 2, "disagree": 0}, "on_each_pair's_order": {"agree": 1, "disagree": 0}, "mean_difference": -0.01, "mean_absolute_difference_as_percent_of_the_mean_size": 3.0, "mean_absolute_difference_in_changes_between_members_as_percent_of_their_mean_size": 6.3}, "PBEsol against r²SCAN": {"on_each_member's_sign": {"agree": 2, "disagree": 0}, "on_each_pair's_order": {"agree": 1, "disagree": 0}, "mean_difference": 0.0, "mean_absolute_difference_as_percent_of_the_mean_size": 0.0, "mean_absolute_difference_in_changes_between_members_as_percent_of_their_mean_size": 0.0}}}, {"quantity": "the added atom's O 1s binding energy from the Fermi level, in eV", "methods_and_checks": ["XPS binding energies by ΔSCF in VASP 6.6.1, with plane waves to 420 eV and PAW potentials, in the meta-GGA r²SCAN, the meta-GGA LAK and the GGA PBEsol, each self-consistent. A binding energy is the total energy with one core electron taken from one atom, less the ground state's, with the atoms held. The valence electrons relax about the hole. The hole is spherical and has no spin, and the other core electrons are frozen, so there are no multiplets, spin–orbit splittings, satellites or widths. The structures were relaxed beforehand in our DFT code's r²SCAN. The runs have the one k-point (¼, ¼, 0), 0.2 eV of Gaussian smearing and no spin. The electron goes to the Fermi level, so the cell stays neutral. The hole's periodic images are removed by this study's own model of a Gaussian charge between grounded plates, with the oxide's calculated optical permittivity. The metal's electrons screen the hole, partly on its own atom, whose gain is counted in the bands within about 1 eV of the Fermi level. Holes are made only in the metal and within about 5.5 Å of it, since in so small a cell a further one and its images can pull the oxide's conduction band down to the Fermi level. The defect has the lowest form that a search found near its site, from starts that were built by rule or proposed by learned potentials. It's named as it was built, and its bonds show what it became. Only a few of the added and near atoms have a hole. Most near ones were picked for a bond to an added atom or for the largest change of their potential in our DFT code, so they aren't typical. The Fermi level sets its charge. Its own images are removed by that model too, with the static permittivity and a charge that is fitted to the far atoms' levels. Each binding energy is calculated as a difference from the same line in a gas, and put on an absolute scale by the measured O 1s at 539.9 eV in H₂O (as given in Huang, J. Chem. Theory Comput., 20, 7990, 2024). A shift uses no measured value. Against measurements, this study's HSE06 values (r²SCAN's at metals) were off on average by 0.32 eV (28.4%) in 55 shifts of atoms at interfaces or defects (with the right sign in 50 of the 51 of 0.3 eV or more), 0.33 eV (12.1%) in 16 shifts between layers (with the right sign in 16 of the 16 of 0.3 eV or more) and 0.42 eV (42% of a typical shift of 1 eV) in 38 lines counted from another element's or from a metal's Fermi level. Our marks are 25% with nine right signs in ten for each of the first two groups, and 0.5 eV for the third. By those, the first misses. Without GeO₂'s values, whose miss led us to change Ge's PAW file, the first group was 0.29 eV (26.6%) off, and the first misses. 49 more measured values have no calculated one. A measured peak's assignment to a bonding is itself often inferred, and some were measured on another shell, as Ga's and Ge's 3d. Of the shifts in the first two groups, O's 12 were 0.50 eV (32.1%) off. As a test of the frozen core, HSE06's shifts between gas molecules were set against all-electron ΔSCF in PySCF: O 1s was, on average over 15 shifts, 0.02 eV (1%) off. Each value is one atom's, in one small model, and atoms of one bonding differ by a few tenths of an eV in a glass. The core is frozen but for the hole."], "members": [{"member": "TiN(001) with 5.5 more O per nm², on the oxide's (010) face: interstitial O, 1.8 Å into the monoclinic ZrO₂(010) from the electrode's outer plane at interface 2: O301, added, with bonds to one Ti and one Zr", "note": "With the defect, the added O301 has taken the site of O285, which has moved by 2.2 Å; 6 bonds beyond the defect's own atoms have formed or broken, so the changes include a rearrangement of the stack.", "r²SCAN": 529.35, "LAK": 529.34, "PBEsol": 529.5}, {"member": "TiN(001) with 5.5 more O per nm², on the oxide's (010) face: interstitial O, 2.5 Å into the monoclinic ZrO₂(010) from the electrode's outer plane at interface 1: O301, added, with bonds to two Zr and one Ti", "note": "With the defect, Ti115 lies 1.4 Å from its own site in the clean stack; 10 bonds beyond the defect's own atoms have formed or broken, so the changes include a rearrangement of the stack.", "r²SCAN": 529.69, "LAK": 529.66, "PBEsol": 529.83}], "agreement": {"margin": 0.1, "all methods": {"on_each_member's_sign": {"agree": 2, "disagree": 0}, "on_each_pair's_order": {"agree": 1, "disagree": 0}}, "LAK against r²SCAN": {"on_each_member's_sign": {"agree": 2, "disagree": 0}, "on_each_pair's_order": {"agree": 1, "disagree": 0}, "mean_difference": -0.02, "mean_absolute_difference_as_percent_of_the_mean_size": 0.0, "mean_absolute_difference_in_changes_between_members_as_percent_of_their_mean_size": 5.9}, "PBEsol against r²SCAN": {"on_each_member's_sign": {"agree": 2, "disagree": 0}, "on_each_pair's_order": {"agree": 1, "disagree": 0}, "mean_difference": 0.145, "mean_absolute_difference_as_percent_of_the_mean_size": 0.0, "mean_absolute_difference_in_changes_between_members_as_percent_of_their_mean_size": 2.9}}}, {"quantity": "the change that the defect makes in an atom's Ti 2p binding energy, in eV", "methods_and_checks": ["XPS binding energies by ΔSCF in VASP 6.6.1, with plane waves to 420 eV and PAW potentials, in the meta-GGA r²SCAN, the meta-GGA LAK and the GGA PBEsol, each self-consistent. A binding energy is the total energy with one core electron taken from one atom, less the ground state's, with the atoms held. The valence electrons relax about the hole. The hole is spherical and has no spin, and the other core electrons are frozen, so there are no multiplets, spin–orbit splittings, satellites or widths. The structures were relaxed beforehand in our DFT code's r²SCAN. The runs have the one k-point (¼, ¼, 0), 0.2 eV of Gaussian smearing and no spin. The electron goes to the Fermi level, so the cell stays neutral. The hole's periodic images are removed by this study's own model of a Gaussian charge between grounded plates, with the oxide's calculated optical permittivity. The metal's electrons screen the hole, partly on its own atom, whose gain is counted in the bands within about 1 eV of the Fermi level. Holes are made only in the metal and within about 5.5 Å of it, since in so small a cell a further one and its images can pull the oxide's conduction band down to the Fermi level. The defect has the lowest form that a search found near its site, from starts that were built by rule or proposed by learned potentials. It's named as it was built, and its bonds show what it became. Only a few of the added and near atoms have a hole. Most near ones were picked for a bond to an added atom or for the largest change of their potential in our DFT code, so they aren't typical. The Fermi level sets its charge. Its own images are removed by that model too, with the static permittivity and a charge that is fitted to the far atoms' levels. Each binding energy is calculated as a difference from the same line in a gas, and put on an absolute scale by the measured Ti 2p₃/₂ at 465.4 eV in TiCl₄ (as given in Kahk, Faraday Discuss., 236, 364, 2022). A shift uses no measured value. Against measurements, this study's HSE06 values (r²SCAN's at metals) were off on average by 0.32 eV (28.4%) in 55 shifts of atoms at interfaces or defects (with the right sign in 50 of the 51 of 0.3 eV or more), 0.33 eV (12.1%) in 16 shifts between layers (with the right sign in 16 of the 16 of 0.3 eV or more) and 0.42 eV (42% of a typical shift of 1 eV) in 38 lines counted from another element's or from a metal's Fermi level. Our marks are 25% with nine right signs in ten for each of the first two groups, and 0.5 eV for the third. By those, the first misses. Without GeO₂'s values, whose miss led us to change Ge's PAW file, the first group was 0.29 eV (26.6%) off, and the first misses. 49 more measured values have no calculated one. A measured peak's assignment to a bonding is itself often inferred, and some were measured on another shell, as Ga's and Ge's 3d. As a test of the frozen core, HSE06's shifts between gas molecules were set against all-electron ΔSCF in PySCF: Ti 2p was, in one shift, 0.29 eV (7%) too large. Each value is one atom's, in one small model, and atoms of one bonding differ by a few tenths of an eV in a glass. The core is frozen but for the hole."], "members": [{"member": "TiN(001) with 5.5 more O per nm², on the oxide's (010) face: interstitial O, 1.8 Å into the monoclinic ZrO₂(010) from the electrode's outer plane at interface 2: Ti16, bonded to the added O, with bonds to five N and one O", "note": "With the defect, the added O301 has taken the site of O285, which has moved by 2.2 Å; 6 bonds beyond the defect's own atoms have formed or broken, so the changes include a rearrangement of the stack.", "r²SCAN": -0.14, "LAK": -0.14, "PBEsol": -0.15}, {"member": "TiN(001) with 5.5 more O per nm², on the oxide's (010) face: interstitial O, 2.5 Å into the monoclinic ZrO₂(010) from the electrode's outer plane at interface 1: Ti115, bonded to the added O, with bonds to four O and two N", "note": "With the defect, Ti115 lies 1.4 Å from its own site in the clean stack; 10 bonds beyond the defect's own atoms have formed or broken, so the changes include a rearrangement of the stack.", "r²SCAN": 0.4, "LAK": 0.38, "PBEsol": 0.34}], "agreement": {"margin": 0.1, "all methods": {"on_each_member's_sign": {"agree": 2, "disagree": 0}, "on_each_pair's_order": {"agree": 1, "disagree": 0}}, "LAK against r²SCAN": {"on_each_member's_sign": {"agree": 2, "disagree": 0}, "on_each_pair's_order": {"agree": 1, "disagree": 0}, "mean_difference": -0.01, "mean_absolute_difference_as_percent_of_the_mean_size": 3.7, "mean_absolute_difference_in_changes_between_members_as_percent_of_their_mean_size": 3.7}, "PBEsol against r²SCAN": {"on_each_member's_sign": {"agree": 2, "disagree": 0}, "on_each_pair's_order": {"agree": 1, "disagree": 0}, "mean_difference": -0.035, "mean_absolute_difference_as_percent_of_the_mean_size": 13.0, "mean_absolute_difference_in_changes_between_members_as_percent_of_their_mean_size": 9.3}}}, {"quantity": "the change that the defect makes in an atom's Zr 3d binding energy, in eV", "methods_and_checks": ["XPS binding energies by ΔSCF in VASP 6.6.1, with plane waves to 420 eV and PAW potentials, in the meta-GGA r²SCAN, the meta-GGA LAK and the GGA PBEsol, each self-consistent. A binding energy is the total energy with one core electron taken from one atom, less the ground state's, with the atoms held. The valence electrons relax about the hole. The hole is spherical and has no spin, and the other core electrons are frozen, so there are no multiplets, spin–orbit splittings, satellites or widths. The structures were relaxed beforehand in our DFT code's r²SCAN. The runs have the one k-point (¼, ¼, 0), 0.2 eV of Gaussian smearing and no spin. The electron goes to the Fermi level, so the cell stays neutral. The hole's periodic images are removed by this study's own model of a Gaussian charge between grounded plates, with the oxide's calculated optical permittivity. The metal's electrons screen the hole, partly on its own atom, whose gain is counted in the bands within about 1 eV of the Fermi level. Holes are made only in the metal and within about 5.5 Å of it, since in so small a cell a further one and its images can pull the oxide's conduction band down to the Fermi level. The defect has the lowest form that a search found near its site, from starts that were built by rule or proposed by learned potentials. It's named as it was built, and its bonds show what it became. Only a few of the added and near atoms have a hole. Most near ones were picked for a bond to an added atom or for the largest change of their potential in our DFT code, so they aren't typical. The Fermi level sets its charge. Its own images are removed by that model too, with the static permittivity and a charge that is fitted to the far atoms' levels. Each binding energy is calculated as a difference from the same line in a gas. A shift uses no measured value. Against measurements, this study's HSE06 values (r²SCAN's at metals) were off on average by 0.32 eV (28.4%) in 55 shifts of atoms at interfaces or defects (with the right sign in 50 of the 51 of 0.3 eV or more), 0.33 eV (12.1%) in 16 shifts between layers (with the right sign in 16 of the 16 of 0.3 eV or more) and 0.42 eV (42% of a typical shift of 1 eV) in 38 lines counted from another element's or from a metal's Fermi level. Our marks are 25% with nine right signs in ten for each of the first two groups, and 0.5 eV for the third. By those, the first misses. Without GeO₂'s values, whose miss led us to change Ge's PAW file, the first group was 0.29 eV (26.6%) off, and the first misses. 49 more measured values have no calculated one. A measured peak's assignment to a bonding is itself often inferred, and some were measured on another shell, as Ga's and Ge's 3d. As a test of the frozen core, HSE06's shifts between gas molecules were set against all-electron ΔSCF in PySCF: Zr 3d was, in one shift, 0.09 eV (4%) too large. Each value is one atom's, in one small model, and atoms of one bonding differ by a few tenths of an eV in a glass. The core is frozen but for the hole."], "members": [{"member": "TiN(001) with 5.5 more O per nm², on the oxide's (010) face: interstitial O, 1.8 Å into the monoclinic ZrO₂(010) from the electrode's outer plane at interface 2: Zr273, bonded to the added O, with bonds to eight O", "note": "With the defect, the added O301 has taken the site of O285, which has moved by 2.2 Å; 6 bonds beyond the defect's own atoms have formed or broken, so the changes include a rearrangement of the stack. In LAK the hole on Zr273 with the defect takes much of an electron from the metal, so its line is a well-screened state's, up to about 1 eV under the poorly screened one. In r²SCAN, LAK and PBEsol the hole on Zr273 in the clean stack takes much of an electron from the metal, so its line is a well-screened state's, up to about 1 eV under the poorly screened one.", "r²SCAN": 0.15, "LAK": 0.17, "PBEsol": 0.12}, {"member": "TiN(001) with 5.5 more O per nm², on the oxide's (010) face: interstitial O, 2.5 Å into the monoclinic ZrO₂(010) from the electrode's outer plane at interface 1: Zr132, bonded to the added O, with bonds to eight O", "note": "With the defect, Ti115 lies 1.4 Å from its own site in the clean stack; 10 bonds beyond the defect's own atoms have formed or broken, so the changes include a rearrangement of the stack. In r²SCAN, LAK and PBEsol the hole on Zr132 with the defect takes much of an electron from the metal, so its line is a well-screened state's, up to about 1 eV under the poorly screened one. In r²SCAN, LAK and PBEsol the hole on Zr132 in the clean stack takes much of an electron from the metal, so its line is a well-screened state's, up to about 1 eV under the poorly screened one.", "r²SCAN": -0.06, "LAK": -0.05, "PBEsol": -0.05}], "agreement": {"margin": 0.1, "all methods": {"on_each_member's_sign": {"agree": 1, "disagree": 0, "too_close_to_tell": 1}, "on_each_pair's_order": {"agree": 1, "disagree": 0}}, "LAK against r²SCAN": {"on_each_member's_sign": {"agree": 1, "disagree": 0, "too_close_to_tell": 1}, "on_each_pair's_order": {"agree": 1, "disagree": 0}, "mean_difference": 0.015, "mean_absolute_difference_as_percent_of_the_mean_size": 14.3, "mean_absolute_difference_in_changes_between_members_as_percent_of_their_mean_size": 4.8}, "PBEsol against r²SCAN": {"on_each_member's_sign": {"agree": 1, "disagree": 0, "too_close_to_tell": 1}, "on_each_pair's_order": {"agree": 1, "disagree": 0}, "mean_difference": -0.01, "mean_absolute_difference_as_percent_of_the_mean_size": 19.0, "mean_absolute_difference_in_changes_between_members_as_percent_of_their_mean_size": 19.0}}}]}